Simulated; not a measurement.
{"material": "amorphous SiO₂/largely crystalline HfO₂ with an oxide layer of 50% Mg and 50% Sc, at 10.9×10¹⁴ cations/cm²", "family": "thinner and thicker dipole layers between amorphous silica and largely crystalline hafnia", "design": {"dopant": "Sc", "codopant": "Mg", "share": 50, "cations": 12}, "added_cations_1e14_per_cm2": {"Mg": 5.44, "Sc": 5.44}, "method": "Learned potentials made this structure. NEP89 quenched the two films, and PET-MAD relaxed them, and then, with every mass set to 25 u, melted the middle of the stack at 5000 K, held it at 3200 K for 4.5 ps, cooled it to 1400 K in 9 ps and then to 100 K, and relaxed it. r²SCAN at 500 eV (PAW, Γ point, dipole correction) then relaxed it for up to 12 steps, towards 0.12 eV/Å. Atoms tagged 0 stayed where the potentials put them, and those tagged 2 moved as one body. The undoped stacks' and crystalline oxides' values were calculated beforehand in the DFT code, with the same PAW files. A threshold shift is the vacuum step of a blank, which is the same stack with a layer of HfO₂, less this stack's. The blank's layer has as many cations as this one. What HSE06 adds to the blank is taken from a blank with eight. No cell was tested for whether bonds still join the silica to the hafnia.", "check_against_measurements": "At this dose the method failed its check. With La, Al and Y, mean shifts from the blank were 0.37 V off, where predicting no shift gives 0.29, though the three came out in the measured order. From the stack with no layer, which wasn't the check's zero, they were 0.20 V off. The measured values were interpolated or scaled from other doses, and the other elements and quantities are unchecked at this one. Measured with Mg alone, in other stacks: −0.2 V (Ritzenthaler et al., ICICDT 2015) and −0.5 V (Sato et al., VLSI Symposium 2008), both at unknown doses. Measured with Sc alone, in other stacks: −0.05 V for a whole film of its oxide, with fixed charge taken out (Adachi et al., ECS Transactions 11(4), 157, 2007).", "limits": "There is no silicon channel, gate metal or fixed charge, and the layer was put at the interface by hand. The potentials have no explicit long-range electrostatics. PET-MAD's energies favour large dipoles more than r²SCAN's do, so it probably exaggerates differences between layers. The slab's free faces can set its gap. The melt's height is fixed by an assumed volume for each oxide, which the added thickness mostly repeats.", "note": "This is one small glass. Its step scatters from glass to glass by 0.6 to 1.2 V, depending on the layer, so only the mean of many is a prediction. A state's shares are as the DFT code divides it among the atoms, and another division would give other shares.", "zero_of_the_shifts": "The blank only adds HfO₂ to HfO₂, which should shift nothing, yet its vacuum step lies 0.41 ± 0.05 V from that of the stack with no layer, for an unknown cause. So the zero of these shifts is unsure by about that much, and those from the blank were mostly more negative than the measured ones.", "threshold_shift_of_all_cells_V": {"mean": -0.558, "standard_error": 0.078, "cells": 127, "mean_from_the_stack_with_no_layer": -0.146}, "r2SCAN": {"vacuum_step_hafnia_less_silica_eV": -2.413, "slab_gap_eV": 2.975, "highest_filled_state_shares": {"O": 0.95, "Si": 0.04, "Hf": 0.0, "Sc": 0.0, "Mg": 0.01}, "lowest_empty_state_shares": {"O": 0.39, "Si": 0.0, "Hf": 0.61, "Sc": 0.0, "Mg": 0.0}, "threshold_shift_V": 0.664, "largest_force_left_eV_per_angstrom": 0.07, "dopants": {"Mg": {"effective_coordination_number": 4.09, "oxygen_bond_angstrom": 2.033, "share_of_its_oxygens_on_Si": 0.52, "share_of_its_oxygens_on_Hf": 0.43}, "Sc": {"effective_coordination_number": 4.83, "oxygen_bond_angstrom": 2.092, "share_of_its_oxygens_on_Si": 0.3, "share_of_its_oxygens_on_Hf": 0.7}}, "Si_O_Si_bridges": 41, "oxygens_on_one_Si": 15, "O_O_bonds": 0}, "structure_from_the_learned_potentials": {"cell_angstrom": [10.5, 10.5, 29.0], "elements": "O Si O O O Si Si Si Si O O Si O O O O Si O O O O O O Si O Si O O O O O Si O O O O Si O O Si O O Si O Si Si O O O Si Si Si Si O Si Si O Si O O O Si Si O O O O O O O O O O Hf O O O Hf Hf Hf O O O Hf O O O O Hf Hf Hf Hf O Hf Hf O O O O O Hf Hf O O O Hf Hf Hf O O O O O O O Hf O O O O O O O Hf O O Hf Hf Hf O O Hf O O O O Hf O O O O O O Hf Sc O O Sc Mg Mg O O O O O O Mg O Sc Sc O Sc O Mg Sc O O O Mg O Mg", "tags": "100111011111110000011000110101110111101010111000010100011101000001110001222211122121211111112122112221212221222211121112211212122111221122112212111111111111111111111111111", "positions_angstrom": [[4.275, 9.47, 11.869], [4.524, 10.298, 5.672], [1.972, 4.996, 6.218], [3.321, 0.139, 9.629], [1.972, 4.46, 10.572], [4.393, 2.936, 12.11], [3.104, 3.962, 6.789], [8.085, 6.755, 11.014], [4.323, 8.174, 14.718], [0.941, 8.391, 10.216], [8.015, 6.066, 12.463], [0.785, 9.12, 11.667], [5.847, 2.025, 12.062], [7.531, 3.15, 10.376], [4.598, 0.019, 7.31], [3.506, 0.895, 5.009], [0.924, 6.164, 6.684], [7.426, 4.479, 6.066], [9.435, 8.549, 8.382], [2.09, 5.929, 12.696], [7.594, 8.369, 11.063], [1.912, 10.171, 6.614], [0.801, 6.593, 8.253], [9.848, 1.529, 6.017], [1.19, 8.296, 12.981], [6.361, 1.105, 16.23], [3.828, 8.836, 5.448], [7.769, 0.591, 11.939], [4.62, 3.964, 6.122], [3.67, 1.397, 12.142], [7.109, 5.834, 10.072], [10.447, 7.554, 9.233], [3.237, 8.404, 7.967], [5.076, 3.92, 13.359], [0.36, 3.86, 12.742], [4.027, 6.21, 10.323], [3.276, 0.082, 11.248], [7.57, 10.186, 7.266], [8.285, 2.844, 12.942], [2.565, 8.672, 6.492], [9.739, 9.535, 11.886], [9.697, 3.078, 6.423], [7.392, 2.273, 11.731], [2.855, 7.316, 14.787], [1.562, 6.967, 13.793], [2.15, 1.126, 5.892], [9.974, 0.565, 7.33], [9.91, 5.659, 6.3], [6.497, 2.114, 6.653], [3.46, 4.81, 9.881], [7.138, 0.727, 6.082], [8.381, 9.825, 11.073], [8.919, 4.444, 6.771], [8.658, 4.427, 8.39], [4.135, 9.626, 8.595], [7.321, 4.402, 9.317], [5.343, 8.971, 9.362], [1.75, 4.444, 12.165], [6.092, 4.233, 8.268], [1.7, 10.432, 11.647], [2.488, 2.455, 6.788], [8.942, 10.105, 8.148], [6.124, 3.7, 6.724], [1.508, 7.546, 6.01], [8.492, 1.073, 5.237], [2.814, 3.442, 12.961], [8.633, 0.071, 9.664], [9.539, 6.714, 10.296], [3.309, 4.565, 8.254], [6.03, 0.002, 5.136], [0.724, 1.404, 5.16], [4.356, 3.622, 10.648], [3.575, 2.798, 22.173], [5.325, 3.915, 22.454], [0.078, 5.325, 21.972], [5.319, 5.286, 23.923], [1.889, 9.424, 20.288], [5.381, 8.623, 18.175], [0.222, 5.398, 16.378], [7.078, 1.332, 23.564], [7.076, 0.075, 21.982], [8.826, 4.139, 20.286], [1.824, 0.036, 23.936], [7.237, 5.387, 19.771], [7.073, 8.049, 22.165], [5.348, 9.386, 20.238], [3.57, 9.664, 18.357], [9.036, 9.036, 16.398], [3.975, 3.547, 15.04], [1.927, 8.388, 18.476], [10.487, 0.228, 19.85], [0.036, 5.396, 19.89], [3.564, 5.326, 21.972], [7.106, 0.208, 19.936], [8.829, 3.914, 22.457], [8.822, 5.289, 23.924], [1.843, 4.177, 20.316], [5.287, 4.552, 20.203], [8.831, 0.036, 23.934], [5.326, 0.037, 23.937], [5.323, 9.167, 22.464], [3.342, 5.542, 19.91], [3.572, 0.074, 21.98], [4.111, 9.774, 14.665], [0.078, 2.799, 22.175], [3.569, 6.577, 23.558], [1.826, 3.916, 22.461], [3.494, 0.514, 19.88], [0.077, 0.076, 21.976], [0.072, 8.05, 22.168], [5.329, 2.479, 23.983], [1.818, 7.729, 23.987], [7.226, 9.401, 18.402], [3.558, 4.54, 18.176], [5.466, 1.532, 19.753], [3.577, 1.33, 23.564], [5.456, 10.422, 16.931], [8.8, 9.491, 20.418], [5.051, 5.107, 15.879], [1.828, 2.479, 23.991], [5.323, 7.726, 23.986], [7.647, 5.078, 14.888], [6.68, 0.764, 14.669], [7.07, 6.579, 23.553], [8.957, 6.647, 19.732], [7.068, 5.325, 21.968], [3.498, 6.092, 16.726], [8.824, 9.167, 22.46], [0.078, 1.328, 23.564], [0.022, 1.359, 18.006], [6.685, 6.858, 18.308], [8.724, 8.049, 18.064], [7.08, 2.8, 22.17], [8.819, 7.729, 23.984], [1.569, 6.743, 17.206], [1.587, 6.715, 19.833], [1.821, 9.167, 22.461], [3.571, 8.05, 22.174], [1.768, 9.674, 16.693], [3.371, 1.818, 18.224], [1.822, 5.287, 23.934], [8.827, 2.48, 23.99], [8.708, 1.461, 19.825], [0.072, 6.581, 23.557], [3.391, 0.365, 16.463], [2.401, 4.68, 15.67], [1.679, 1.4, 20.127], [8.88, 2.689, 18.281], [5.198, 0.197, 13.227], [6.198, 5.678, 13.745], [0.16, 4.188, 18.198], [9.074, 6.259, 17.066], [7.101, 4.083, 18.211], [3.849, 7.121, 18.647], [10.492, 9.069, 18.548], [5.305, 7.43, 13.707], [7.096, 5.442, 16.674], [7.64, 1.546, 17.124], [9.072, 4.701, 13.679], [10.414, 10.393, 16.469], [2.686, 1.935, 15.296], [5.082, 3.046, 18.432], [10.26, 0.982, 14.724], [1.644, 2.781, 18.692], [0.928, 2.539, 14.369], [10.173, 3.766, 15.344], [5.248, 2.378, 16.289], [0.27, 6.36, 14.556], [8.48, 1.096, 13.963], [4.711, 7.813, 16.319], [4.841, 7.856, 10.802]]}, "structure_after_r2SCAN": {"cell_angstrom": [10.5, 10.5, 29.0], "elements": "O Si O O O Si Si Si Si O O Si O O O O Si O O O O O O Si O Si O O O O O Si O O O O Si O O Si O O Si O Si Si O O O Si Si Si Si O Si Si O Si O O O Si Si O O O O O O O O O O Hf O O O Hf Hf Hf O O O Hf O O O O Hf Hf Hf Hf O Hf Hf O O O O O Hf Hf O O O Hf Hf Hf O O O O O O O Hf O O O O O O O Hf O O Hf Hf Hf O O Hf O O O O Hf O O O O O O Hf Sc O O Sc Mg Mg O O O O O O Mg O Sc Sc O Sc O Mg Sc O O O Mg O Mg", "tags": "100111011111110000011000110101110111101010111000010100011101000001110001222211122121211111112122112221212221222211121112211212122111221122112212111111111111111111111111111", "positions_angstrom": [[4.023, 9.579, 11.815], [4.524, 10.298, 5.672], [1.972, 4.996, 6.218], [3.248, 0.191, 9.526], [1.875, 4.498, 10.45], [4.281, 3.021, 12.004], [3.104, 3.962, 6.789], [8.027, 6.792, 10.917], [4.183, 8.264, 14.502], [0.884, 8.435, 10.216], [7.882, 6.102, 12.358], [0.677, 9.258, 11.601], [5.706, 2.061, 11.972], [7.472, 3.174, 10.35], [4.598, 0.019, 7.31], [3.506, 0.895, 5.009], [0.924, 6.164, 6.684], [7.426, 4.479, 6.066], [9.435, 8.549, 8.382], [1.849, 6.067, 12.489], [7.549, 8.388, 10.978], [1.912, 10.171, 6.614], [0.801, 6.593, 8.253], [9.848, 1.529, 6.017], [1.154, 8.51, 12.938], [6.185, 1.21, 16.033], [3.828, 8.836, 5.448], [7.582, 0.578, 11.849], [4.62, 3.964, 6.122], [3.492, 1.532, 12.02], [7.075, 5.872, 9.972], [10.436, 7.554, 9.225], [3.237, 8.404, 7.967], [4.964, 3.992, 13.238], [0.206, 3.931, 12.584], [3.911, 6.282, 10.335], [3.098, 0.21, 11.13], [7.57, 10.186, 7.266], [8.158, 2.802, 12.882], [2.565, 8.672, 6.492], [9.621, 9.601, 11.88], [9.697, 3.078, 6.423], [7.26, 2.265, 11.662], [2.739, 7.369, 14.608], [1.409, 7.092, 13.631], [2.15, 1.126, 5.892], [9.974, 0.565, 7.33], [9.91, 5.659, 6.3], [6.497, 2.114, 6.653], [3.385, 4.886, 9.84], [7.138, 0.727, 6.082], [8.285, 9.848, 11.014], [8.919, 4.444, 6.771], [8.658, 4.427, 8.39], [4.135, 9.626, 8.595], [7.312, 4.42, 9.287], [5.296, 9.002, 9.451], [1.589, 4.544, 12.025], [6.092, 4.233, 8.268], [1.503, 10.622, 11.481], [2.488, 2.455, 6.788], [8.942, 10.105, 8.148], [6.124, 3.7, 6.724], [1.508, 7.546, 6.01], [8.492, 1.073, 5.237], [2.682, 3.602, 12.856], [8.627, 0.114, 9.643], [9.517, 6.716, 10.283], [3.309, 4.565, 8.254], [6.03, 0.002, 5.136], [0.724, 1.404, 5.16], [4.3, 3.709, 10.563], [3.377, 3.011, 21.929], [5.127, 4.128, 22.211], [-0.12, 5.538, 21.729], [5.12, 5.499, 23.68], [1.671, 9.602, 20.044], [5.199, 8.761, 17.952], [0.049, 5.518, 16.164], [6.88, 1.545, 23.32], [6.877, 0.288, 21.738], [8.641, 4.327, 20.068], [1.626, 0.249, 23.692], [7.053, 5.542, 19.523], [6.874, 8.262, 21.921], [5.162, 9.564, 20.003], [3.374, 9.792, 18.134], [8.83, 9.164, 16.1], [3.788, 3.661, 14.871], [1.718, 8.532, 18.25], [10.301, 0.41, 19.6], [-0.158, 5.565, 19.653], [3.365, 5.539, 21.729], [6.933, 0.376, 19.682], [8.63, 4.127, 22.214], [8.623, 5.501, 23.681], [1.639, 4.35, 20.092], [5.094, 4.721, 19.967], [8.632, 0.249, 23.69], [5.127, 0.25, 23.694], [5.124, 9.38, 22.221], [3.138, 5.698, 19.671], [3.374, 0.287, 21.737], [3.957, 9.86, 14.496], [-0.121, 3.012, 21.931], [3.37, 6.79, 23.314], [1.627, 4.129, 22.217], [3.308, 0.676, 19.624], [-0.122, 0.289, 21.733], [-0.127, 8.263, 21.924], [5.131, 2.692, 23.74], [1.619, 7.942, 23.744], [7.056, 9.515, 18.189], [3.321, 4.657, 17.974], [5.276, 1.694, 19.507], [3.378, 1.542, 23.32], [5.276, 10.55, 16.762], [8.618, 9.7, 20.194], [4.858, 5.188, 15.753], [1.63, 2.691, 23.747], [5.125, 7.939, 23.742], [7.428, 5.098, 14.706], [6.499, 0.8, 14.498], [6.872, 6.792, 23.31], [8.779, 6.814, 19.453], [6.87, 5.538, 21.725], [3.314, 6.226, 16.514], [8.625, 9.38, 22.217], [-0.121, 1.54, 23.321], [-0.135, 1.51, 17.76], [6.492, 6.982, 18.072], [8.531, 8.174, 17.757], [6.881, 3.013, 21.926], [8.62, 7.942, 23.741], [1.373, 6.873, 17.005], [1.393, 6.882, 19.608], [1.623, 9.38, 22.217], [3.372, 8.262, 21.93], [1.6, 9.758, 16.456], [3.194, 1.955, 17.978], [1.624, 5.5, 23.691], [8.628, 2.692, 23.747], [8.523, 1.643, 19.55], [-0.127, 6.794, 23.314], [3.211, 0.456, 16.232], [2.206, 4.8, 15.484], [1.496, 1.575, 19.884], [8.718, 2.841, 17.988], [5.059, 0.296, 13.069], [6.072, 5.766, 13.49], [-0.037, 4.332, 17.981], [8.87, 6.376, 16.798], [6.921, 4.204, 17.998], [3.664, 7.262, 18.412], [10.276, 9.238, 18.278], [5.132, 7.53, 13.433], [6.879, 5.549, 16.454], [7.489, 1.645, 16.887], [8.87, 4.674, 13.534], [10.251, 10.483, 16.266], [2.513, 2.04, 15.117], [4.893, 3.208, 18.199], [10.124, 1.061, 14.552], [1.475, 2.944, 18.438], [0.767, 2.618, 14.185], [10.002, 3.853, 15.183], [5.093, 2.484, 16.08], [0.114, 6.506, 14.387], [8.332, 1.037, 13.848], [4.604, 7.905, 16.087], [4.664, 7.927, 10.9]]}, "run_times": ["melt and quench of 2 cells with the learned potential PET-MAD, 64 runs (171 atoms): 2,186 to 6,576 s each on 4 vCPUs (AMD EPYC, Intel Xeon).", "r²SCAN relaxation, 127 runs (171 atoms): 106 to 808 s each on 16 vCPUs (AMD EPYC, Intel Xeon).", "HSE06 single point, 4 runs (171 atoms): 643 to 748 s each on 16 vCPUs (AMD EPYC)."]}